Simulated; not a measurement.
{"formula": "C10H4ClMnO4S", "space_group": "P-1", "property": "electric field gradients and quadrupole couplings", "method": {"name": "r²SCAN+rVV10", "program": "dft", "known_error": "In our tests on 74 crystals, 83 quadrupole couplings of various elements lay typically 10% from the measured ones, and within 25% four times in five, though small ones can be far off."}, "notes": ["The gradients are for atoms at rest. Vzz is the tensor's principal value of largest size. A coupling is the size of eQVzz/h, for the isotope's tabulated quadrupole moment Q (Stone, IAEA, INDC(NDS)-0833, 2021). A site's number counts its element's sites in the structure's order.", "Our tests had no ²H. Where water or a CH₃, NH₃ or NH₄ group turns, a measured coupling is an average, and can be far smaller.", "The remaining notes are on the crystal's structure and ground state.", "In a crystal of molecules, the gap in r²SCAN+rVV10 was typically 35 to 45% narrower than by G₀W₀ in our tests."], "caution": "Some of these results are doubtful; see the notes after them.", "values": {"sites": {"Mn": {"Vzz_1e21_V_per_m2": -4.08, "asymmetry": 0.18, "isotope": "55Mn", "quadrupole_coupling_size_MHz": 32.5, "highest_NQR_line_MHz": 9.69}, "H1": {"Vzz_1e21_V_per_m2": 2.95, "asymmetry": 0.07, "isotope": "2H", "quadrupole_coupling_size_MHz": 0.204, "highest_NQR_line_MHz": 0.157}, "H2": {"Vzz_1e21_V_per_m2": 2.89, "asymmetry": 0.06, "isotope": "2H", "quadrupole_coupling_size_MHz": 0.2, "highest_NQR_line_MHz": 0.153}, "H3": {"Vzz_1e21_V_per_m2": 2.91, "asymmetry": 0.06, "isotope": "2H", "quadrupole_coupling_size_MHz": 0.201, "highest_NQR_line_MHz": 0.154}, "H4": {"Vzz_1e21_V_per_m2": 2.95, "asymmetry": 0.07, "isotope": "2H", "quadrupole_coupling_size_MHz": 0.204, "highest_NQR_line_MHz": 0.157}, "C1": {"Vzz_1e21_V_per_m2": -7.12, "asymmetry": 0.01}, "C2": {"Vzz_1e21_V_per_m2": -6.58, "asymmetry": 0.04}, "C3": {"Vzz_1e21_V_per_m2": -7.13, "asymmetry": 0.01}, "C4": {"Vzz_1e21_V_per_m2": 2.53, "asymmetry": 0.14}, "C5": {"Vzz_1e21_V_per_m2": -6.55, "asymmetry": 0.04}, "C6": {"Vzz_1e21_V_per_m2": -2.55, "asymmetry": 0.22}, "C7": {"Vzz_1e21_V_per_m2": 2.58, "asymmetry": 0.18}, "C8": {"Vzz_1e21_V_per_m2": -3.53, "asymmetry": 0.83}, "C9": {"Vzz_1e21_V_per_m2": 2.63, "asymmetry": 0.2}, "C10": {"Vzz_1e21_V_per_m2": 2.37, "asymmetry": 0.14}, "O1": {"Vzz_1e21_V_per_m2": -0.85, "asymmetry": 0.53, "isotope": "17O", "quadrupole_coupling_size_MHz": 0.525, "highest_NQR_line_MHz": 0.15}, "O2": {"Vzz_1e21_V_per_m2": -2.24, "asymmetry": 0.18, "isotope": "17O", "quadrupole_coupling_size_MHz": 1.39, "highest_NQR_line_MHz": 0.414}, "O3": {"Vzz_1e21_V_per_m2": -2.78, "asymmetry": 0.11, "isotope": "17O", "quadrupole_coupling_size_MHz": 1.72, "highest_NQR_line_MHz": 0.516}, "O4": {"Vzz_1e21_V_per_m2": -0.79, "asymmetry": 0.58, "isotope": "17O", "quadrupole_coupling_size_MHz": 0.49, "highest_NQR_line_MHz": 0.139}, "S": {"Vzz_1e21_V_per_m2": 15.4, "asymmetry": 0.77, "isotope": "33S", "quadrupole_coupling_size_MHz": 25.8, "highest_NQR_line_MHz": 14.1}, "Cl": {"Vzz_1e21_V_per_m2": 34.7, "asymmetry": 0.14, "Vzz_axis": "towards a neighbouring C", "isotope": "35Cl", "quadrupole_coupling_size_MHz": 68.5, "highest_NQR_line_MHz": 34.3}}}, "structure": {"cell": {"a": 8.109, "b": 8.724, "c": 9.301, "alpha": 67.77, "beta": 67.86, "gamma": 66.11}, "sites": [["Mn", "2i", 0.1289, 0.2689, 0.0346], ["H", "2i", 0.1662, 0.8494, 0.617], ["H", "2i", 0.2125, 0.5864, 0.3777], ["H", "2i", 0.4465, 0.9358, 0.463], ["H", "2i", 0.4933, 0.6758, 0.2254], ["C", "2i", 0.056, 0.7636, 0.0094], ["C", "2i", 0.1402, 0.0806, 0.2033], ["C", "2i", 0.3014, 0.324, 0.0752], ["C", "2i", 0.3006, 0.7532, 0.6232], ["C", "2i", 0.3068, 0.1312, 0.913], ["C", "2i", 0.3134, 0.582, 0.7148], ["C", "2i", 0.3492, 0.4914, 0.3773], ["C", "2i", 0.3661, 0.3188, 0.4614], ["C", "2i", 0.4596, 0.8032, 0.5348], ["C", "2i", 0.4903, 0.4595, 0.7101], ["O", "2i", 0.157, 0.9538, 0.3052], ["O", "2i", 0.167, 0.7877, 0.0382], ["O", "2i", 0.4074, 0.3587, 0.0998], ["O", "2i", 0.4216, 0.0349, 0.843], ["S", "2i", 0.1018, 0.5266, 0.8143], ["Cl", "2i", 0.1675, 0.2507, 0.5584]], "relaxed_in": "r²SCAN+rVV10", "starting_structure": "a measured one from the Crystallography Open Database"}, "ground_state": {"method": "r²SCAN+rVV10", "program": "dft", "energy_above_hull_meV_per_atom": 340, "magnetic_order": "none"}, "notes_on_the_results": {"notes": ["By Löwdin's projections, Cl's p orbital along the axis of Vzz holds 1.28 electrons, and the two across it 1.94 each on average. These counts move charge from anions to cations, so they compare only between sites with like neighbours, and to about 0.03 electron. In our tests such counts followed large changes of a gradient, but not always those of about 10%.", "Where the asymmetry is near 1, Vzz's sign and axis say little."]}, "run_times": {"this_property": ["r²SCAN+rVV10 single point with electric field gradients (42 atoms, 80 k-points): 27 s on 16 vCPUs (AMD EPYC).", "r²SCAN+rVV10 single point (42 atoms, 80 k-points): 41 s on 16 vCPUs (AMD EPYC).", "Together these used 18 vCPU-minutes."]}}